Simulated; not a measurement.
{"formula": "MnBO3", "space_group": "C2/c", "property": "refractive index and optical absorption", "method": {"name": "r²SCAN+U by independent particles, moved to HSE06's gap, without excitons, local fields, phonons or spin–orbit coupling", "program": "dft", "known_error": "We have no test on magnets, and in our tests on 54 other crystals with direct gaps over 1.2 eV, it missed the refractive index measured below the gap by 3% on average."}, "notes": ["HSE06 can hold up moments and open a false gap in a compound that is really a metal, as many with one d electron or a mixed valence are.", "The onsets share the error of HSE06's gap. In our tests on 44 magnetic insulators of 3d metals, HSE06 missed the measured gap, mostly an edge of absorption, by 0.7 eV on average, and was usually too wide.", "Coordinates of k are in the reciprocal axes of the conventional cell.", "The remaining notes are on the crystal's structure and ground state.", "In our tests on oxides, the gap in r²SCAN with a U missed measured ones by 0.5 eV on average, and was about as often too wide as too narrow.", "r²SCAN+U can choose the wrong magnetic order, or give one to a crystal that really has none."], "caution": "Some of these results are doubtful; see the notes after them.", "structure": {"cell": {"a": 8.234, "b": 4.543, "c": 5.825, "beta": 122.88}, "sites": [["Mn", "4c", 0.25, 0.25, 0], ["B", "4e", 0, 0.2352, 0.25], ["O", "4e", 0, 0.5404, 0.25], ["O", "8f", 0.1507, 0.0871, 0.2653]], "relaxed_in": "r²SCAN+U (U = 1.7 eV on Mn)", "starting_structure": "a calculated one from the Materials Project"}, "values": {"refractive_index_at_long_wavelengths": 2.12, "electronic_permittivity": 4.49, "refractive_index_at_589_nm": 2.36, "refractive_index_at_589_nm_by_polarisation": {"at 22° from a": 2.06, "along b": 2.45, "at 54° from c": 2.55}, "birefringence_at_long_wavelengths": 0.327, "birefringence_at_589_nm": 0.498, "abbe_number": null, "onset_of_direct_absorption_at_1_per_μm_eV": 2.14, "onset_above_band_gap_eV": 0.16, "onset_of_direct_absorption_at_10_per_μm_eV": 3.11, "direct_absorption_at_589_nm_per_μm": 0, "efficiency_of_an_ideal_solar_cell_0.5_μm_thick_by_direct_absorption_percent": 17.5}, "ground_state": {"method": "r²SCAN+U", "program": "dft", "energy_above_hull_meV_per_atom": 0, "magnetic_order": "ferromagnetic"}, "notes_on_the_results": {"notes": ["Every transition is moved up by 1.51 eV, which makes the least direct gap 2.13 eV, as in HSE06. The band gap in HSE06 is 1.97 eV, and without phonons nothing is absorbed between the two.", "The transition across r²SCAN+U's least direct gap, at a point near k = (0, 0.67, 0), is weak: its Kane energy 2|p|²/m is 0.17 eV, as a mean over polarisations. No transition at that point up to 3.0 eV higher has a mean Kane energy of 1 eV.", "Some polarisation reaches 1 per μm at 2.13 eV, and at 2.61 eV all of them do, a spread of 0.48 eV. The first polarisation lies at 43° from c and the last at 5° from a, 84° apart.", "Up to 9 eV, the mean ε₂, smoothed, has peaks of 4.5 at 3.5 eV, 2.0 at 5.0 eV, 3.3 at 6.7 eV and 3.2 at 7.9 eV.", "The mean index rises by 0.0927 from 656 to 486 nm, for an Abbe number of 14.8, which doesn't count, since the crystal absorbs at or near those wavelengths.", "Sunlight (AM1.5G) offers 15.2 mA/cm² above the band gap of 1.97 eV, of which a film 500 nm thick on a mirror, with no reflection at its front, absorbs 11.4 by direct transitions. With only the radiative loss of a perfect absorber with that gap, a film's efficiency would be 17.5%. That is as uncertain as the absorption near the edge.", "The shift exceeds the gap that it corrects, so the strength of the absorption near the edge is uncertain. Where that absorption is strong, the index is uncertain too, even at long wavelengths. In a magnet one shift for all transitions is crude, and those within an ion's own shell, which colour many such crystals, are missing.", "The remaining notes are on the crystal's structure and ground state.", "The gap depends on the magnetic order: on the k-points of the final runs in r²SCAN+U, an order with opposed spins at +7.6 meV per Mn has a gap about 0.5 eV wider than the given order's."]}, "run_times": {"this_property": ["HSE06 single point with band energies (10 atoms, 100 k-points, bands at 5 k-points, spin-polarised): 25 s on 16 vCPUs (AMD EPYC).", "r²SCAN+U single point with independent-particle optics, 2 runs (10 atoms, 448 k-points, spin-polarised): 29 s (1 k-point for the optics, 23 empty bands) and 2.4 min (34 empty bands) on 16 vCPUs (AMD EPYC).", "Together these used 52 vCPU-minutes."]}}